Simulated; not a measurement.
{"formula": "Cu3Cr8GeS16", "space_group": "R3m", "property": "band gap", "method": {"name": "HSE06, without phonons or spin–orbit coupling", "program": "dft", "known_error": "In our tests HSE06 left no gap in two magnets that are measured to have one of about 1 eV or more."}, "notes": ["The calculation keeps the crystal's symmetry, so it could miss a gap that needs orbitals or charges to order, or atoms to pair.", "The remaining notes are on the crystal's structure and ground state.", "Without a U, r²SCAN can turn an insulating sulfide or selenide with moments into a metal, as r²SCAN did GaV₄S₈ in our tests, though most such metals had no gap in HSE06 either.", "r²SCAN can give a metal moments that are too large, or that the real one lacks, and can choose the wrong order."], "caution": "The crystal's structure or ground state is in some doubt; see the notes after the results.", "structure": {"cell": {"a": 7.016, "c": 34.208}, "sites": [["Cu", "3a", 0, 0, 0], ["Cu", "3a", 0, 0, 0.1247], ["Cu", "3a", 0, 0, 0.5003], ["Cr", "3a", 0, 0, 0.3154], ["Cr", "3a", 0, 0, 0.8107], ["Cr", "9b", 0.1617, 0.8383, 0.8935], ["Cr", "9b", 0.1632, 0.8368, 0.3967], ["Ge", "3a", 0, 0, 0.6251], ["S", "3a", 0, 0, 0.1918], ["S", "3a", 0, 0, 0.4341], ["S", "3a", 0, 0, 0.6912], ["S", "3a", 0, 0, 0.9329], ["S", "9b", 0.1574, 0.8426, 0.2692], ["S", "9b", 0.1571, 0.8429, 0.7688], ["S", "9b", 0.1771, 0.8229, 0.0223], ["S", "9b", 0.1775, 0.8225, 0.5209]], "relaxed_in": "r²SCAN", "starting_structure": "a guess, made by putting other elements into another crystal's structure, and relaxing or resizing it with learned potentials"}, "values": {"band_gap_eV": 0.0}, "ground_state": {"method": "r²SCAN", "program": "dft", "energy_above_hull_meV_per_atom": 0, "band_gap_eV": 0.0, "magnetic_order": "antiferromagnetic", "kind_of_order_is_decided_in_this_method": false}, "notes_on_the_results": {"notes": ["The remaining notes are on the crystal's structure and ground state.", "The magnetic order is undecided, since the lowest states are too close to rank with confidence."]}, "run_times": {"this_property": ["HSE06 single point with band energies, 2 runs (56 atoms, 16 k-points, bands at 3 k-points, spin-polarised): 22 to 30 min each on 32 vCPUs (Intel Xeon).", "PBEsol+U single point, 6 runs (56 atoms, 4 k-points, spin-polarised): 21 to 51 s each on 4 vCPUs (AMD EPYC), summing to 4.0 min.", "PBEsol+U search for the lowest filling of the orbitals (56 atoms, 4 k-points, spin-polarised, light settings): 39 s on 4 vCPUs (AMD EPYC).", "Together these used 28 vCPU-hours."]}}